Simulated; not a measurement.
{"material": "amorphous SiO₂/largely crystalline HfO₂ with an oxide layer of 75% In and 25% Ta", "family": "dipole layers between amorphous silica and largely crystalline hafnia", "design": {"dopant": "Ta", "codopant": "In", "share": 75}, "added_cations_1e14_per_cm2": {"In": 5.44, "Ta": 1.81}, "method": "Learned potentials made this structure. NEP89 quenched the two films, and PET-MAD relaxed them, and then, with every mass set to 25 u, melted the middle of the stack at 5000 K, held it at 3200 K for 4.5 ps, cooled it to 1400 K in 9 ps and then to 100 K, and relaxed it. r²SCAN at 500 eV (PAW, Γ point, dipole correction) then relaxed it for up to 12 steps, towards 0.12 eV/Å. Atoms tagged 0 stayed where the potentials put them, and those tagged 2 moved as one body. The undoped stacks' and crystalline oxides' values were calculated beforehand in the DFT code, with the same PAW files. A threshold shift is the vacuum step of a blank, which is the same stack with a layer of HfO₂, less this stack's.", "check_against_measurements": "This method missed its check: for six elements, differences between mean shifts were 0.32 V off, where 0.25 was allowed and predicting no change gives 0.44. That supports a large change's direction, and not its size. The other quantities are unchecked. No measured shift was compared for In.", "limits": "There is no silicon channel, gate metal or fixed charge, and the layer was put at the interface by hand. The potentials have no explicit long-range electrostatics. PET-MAD's energies favour large dipoles more than r²SCAN's do, so it probably exaggerates differences between layers. The slab's free faces can set its gap. The melt's height is fixed by an assumed volume for each oxide, which the added thickness mostly repeats.", "note": "This is one small glass. Its step scatters from glass to glass by 0.6 to 1.2 V, depending on the layer, so only the mean of many is a prediction. A state's shares are as the DFT code divides it among the atoms, and another division would give other shares.", "zero_of_the_shifts": "The blank only adds HfO₂ to HfO₂, which should shift nothing, yet its vacuum step lies 0.26 ± 0.05 V from that of the stack with no layer, for an unknown cause. So the zero of these shifts is unsure by about that much, and those from the blank were mostly more negative than the measured ones. This layer's mean shift is negative from the blank and positive from the stack with no layer, so the calculation doesn't show which way it moves a threshold.", "threshold_shift_of_all_cells_V": {"mean": -0.159, "standard_error": 0.066, "cells": 127, "mean_from_the_stack_with_no_layer": 0.106}, "r2SCAN": {"vacuum_step_hafnia_less_silica_eV": -2.515, "slab_gap_eV": 2.846, "highest_filled_state_shares": {"Si": 0.03, "O": 0.94, "Hf": 0.0, "In": 0.02, "Ta": 0.0}, "lowest_empty_state_shares": {"Si": 0.03, "O": 0.5, "Hf": 0.07, "In": 0.39, "Ta": 0.01}, "threshold_shift_V": 1.142, "largest_force_left_eV_per_angstrom": 0.075, "dopants": {"In": {"effective_coordination_number": 4.89, "oxygen_bond_angstrom": 2.15, "share_of_its_oxygens_on_Si": 0.3, "share_of_its_oxygens_on_Hf": 0.7}, "Ta": {"effective_coordination_number": 4.55, "oxygen_bond_angstrom": 1.916, "share_of_its_oxygens_on_Si": 0.45, "share_of_its_oxygens_on_Hf": 0.55}}, "Si_O_Si_bridges": 41, "oxygens_on_one_Si": 14, "O_O_bonds": 0}, "structure_from_the_learned_potentials": {"cell_angstrom": [10.5, 10.5, 29.0], "elements": "Si Si Si O Si O Si O O O O Si Si Si Si O O Si O Si Si O O Si O Si O O Si O O Si O Si O Si Si O Si Si Si O O O O O O O O Si O O O O Si O O O O O O O O O O O O O O O O O O Hf Hf O O O O O O O O O Hf O O O O O O O O Hf O O O Hf O Hf O O Hf O Hf Hf Hf O O O Hf O O Hf Hf O O Hf O O Hf Hf O O O Hf Hf O O Hf Hf O Hf O O O O Hf Hf O O Hf O O O In O O O In O In In O O Ta O In O O In O Ta O O O", "tags": "1011110001110111010111011010011010000100011100000101010010010000010101112111121121112221222121112212112211222222221122221121211112112121121212211111111111111111111111", "positions_angstrom": [[2.725, 5.836, 14.468], [4.583, 10.281, 6.172], [4.56, 6.05, 10.577], [6.81, 0.224, 13.541], [8.979, 8.627, 11.903], [8.421, 3.687, 10.103], [7.96, 3.932, 8.558], [3.571, 0.845, 5.414], [2.392, 4.998, 7.676], [0.67, 2.811, 13.618], [5.732, 6.802, 9.711], [6.299, 9.403, 12.781], [2.43, 1.911, 5.931], [2.667, 1.649, 11.386], [5.129, 2.879, 10.515], [2.82, 0.91, 9.928], [4.439, 0.126, 7.775], [1.036, 3.959, 12.507], [9.932, 1.533, 7.431], [8.966, 5.734, 11.745], [8.128, 2.267, 10.874], [4.568, 6.556, 12.093], [4.771, 2.489, 8.953], [9.616, 9.906, 14.605], [5.03, 4.474, 10.625], [3.667, 1.329, 8.577], [3.175, 6.276, 9.765], [2.744, 3.464, 5.503], [8.448, 7.494, 6.729], [7.396, 8.939, 11.659], [2.22, 0.617, 12.616], [3.612, 7.319, 6.459], [4.294, 5.328, 14.581], [7.721, 10.218, 5.991], [0.664, 5.128, 5.81], [2.115, 6.365, 8.508], [6.062, 6.389, 8.198], [8.56, 2.195, 12.413], [2.249, 4.91, 6.051], [8.604, 1.15, 8.284], [9.87, 1.815, 5.827], [2.014, 5.09, 13.188], [9.819, 8.638, 10.498], [8.866, 6.258, 10.184], [9.361, 3.34, 5.489], [0.924, 1.578, 5.362], [7.606, 2.42, 8.099], [9.434, 7.773, 8.007], [8.337, 8.736, 5.689], [9.843, 7.34, 9.49], [4.711, 6.505, 7.338], [4.146, 2.244, 11.642], [7.852, 10.403, 7.603], [6.514, 2.15, 10.855], [9.651, 4.77, 6.233], [9.295, 4.494, 7.806], [0.751, 6.595, 9.3], [6.132, 10.405, 5.645], [3.072, 6.178, 5.403], [7.61, 5.108, 12.236], [4.128, 8.732, 5.873], [7.008, 7.414, 7.423], [8.808, 6.131, 5.899], [6.715, 4.896, 8.187], [2.352, 7.602, 7.469], [9.485, 9.716, 13.006], [8.712, 0.802, 5.247], [2.568, 7.508, 14.474], [2.51, 1.845, 7.558], [8.805, 1.089, 9.908], [9.228, 7.157, 12.566], [10.256, 4.762, 11.961], [8.554, 1.645, 23.679], [10.476, 10.268, 19.408], [7.125, 0.014, 19.821], [10.04, 5.262, 20.141], [6.204, 3.529, 13.956], [8.524, 3.396, 21.725], [8.964, 0.769, 15.244], [3.205, 2.565, 14.618], [0.87, 8.631, 23.753], [4.344, 8.642, 20.098], [7.015, 8.505, 19.584], [0.788, 1.912, 16.071], [4.679, 5.133, 22.209], [8.558, 8.638, 23.689], [8.522, 10.385, 21.733], [3.38, 9.621, 17.682], [5.799, 3.387, 21.913], [3.309, 1.638, 23.691], [8.527, 6.896, 21.723], [6.079, 1.664, 20.289], [0.554, 6.89, 21.924], [1.121, 3.212, 19.74], [2.128, 5.224, 15.862], [2.208, 4.886, 19.025], [3.31, 8.629, 23.679], [7.268, 6.887, 23.305], [2.413, 1.714, 19.548], [9.934, 5.142, 22.21], [4.932, 4.584, 20.019], [0.321, 10.388, 17.542], [7.263, 3.391, 23.305], [3.275, 6.867, 21.731], [8.764, 6.689, 19.492], [3.357, 10.442, 19.546], [9.934, 8.636, 22.222], [3.269, 10.39, 21.734], [3.27, 3.378, 21.725], [3.308, 5.124, 23.685], [9.935, 1.639, 22.217], [0.868, 1.64, 23.747], [0.865, 5.139, 23.743], [7.266, 10.389, 23.313], [5.484, 8.259, 18.28], [7.327, 5.394, 19.21], [0.547, 3.389, 21.927], [2.019, 10.385, 23.323], [6.119, 8.634, 23.737], [0.548, 10.386, 21.939], [4.83, 3.405, 15.386], [4.154, 4.616, 18.315], [6.113, 5.138, 23.734], [1.353, 7.414, 17.833], [8.555, 5.146, 23.676], [7.557, 2.006, 14.135], [4.687, 0.542, 16.62], [8.55, 0.485, 18.583], [7.986, 3.106, 18.149], [2.018, 6.881, 23.316], [7.695, 4.831, 17.019], [3.189, 10.473, 15.242], [4.678, 1.638, 22.215], [1.765, 9.311, 19.782], [6.116, 1.644, 23.738], [10.266, 1.682, 20.167], [9.698, 8.549, 20.072], [4.686, 8.633, 22.212], [9.426, 1.967, 17.066], [5.794, 10.388, 21.928], [6.964, 7.131, 17.366], [2.018, 3.385, 23.314], [5.8, 6.883, 21.914], [8.497, 3.275, 15.758], [5.982, 1.632, 15.613], [2.565, 7.286, 19.573], [7.316, 6.023, 15.155], [4.103, 2.444, 17.244], [8.889, 8.655, 15.407], [0.789, 5.423, 17.361], [9.316, 6.012, 17.557], [6.014, 5.665, 13.294], [6.99, 3.499, 19.961], [6.329, 8.101, 13.874], [5.455, 10.453, 18.547], [7.18, 7.86, 15.588], [1.701, 2.986, 11.349], [1.68, 9.074, 16.553], [4.194, 6.656, 18.263], [0.205, 3.371, 18.009], [3.214, 9.225, 13.468], [0.748, 9.957, 14.814], [1.693, 1.516, 14.559], [4.78, 9.529, 12.278], [5.803, 9.107, 16.344], [5.663, 4.542, 16.938]]}, "structure_after_r2SCAN": {"cell_angstrom": [10.5, 10.5, 29.0], "elements": "Si Si Si O Si O Si O O O O Si Si Si Si O O Si O Si Si O O Si O Si O O Si O O Si O Si O Si Si O Si Si Si O O O O O O O O Si O O O O Si O O O O O O O O O O O O O O O O O O Hf Hf O O O O O O O O O Hf O O O O O O O O Hf O O O Hf O Hf O O Hf O Hf Hf Hf O O O Hf O O Hf Hf O O Hf O O Hf Hf O O O Hf Hf O O Hf Hf O Hf O O O O Hf Hf O O Hf O O O In O O O In O In In O O Ta O In O O In O Ta O O O", "tags": "1011110001110111010111011010011010000100011100000101010010010000010101112111121121112221222121112212112211222222221122221121211112112121121212211111111111111111111111", "positions_angstrom": [[2.769, 5.74, 14.516], [4.583, 10.281, 6.172], [4.543, 6.049, 10.564], [6.786, 0.187, 13.37], [8.966, 8.599, 11.818], [8.458, 3.684, 10.088], [7.96, 3.932, 8.558], [3.571, 0.845, 5.414], [2.392, 4.998, 7.676], [0.631, 2.744, 13.601], [5.726, 6.79, 9.716], [6.294, 9.35, 12.636], [2.43, 1.911, 5.931], [2.681, 1.634, 11.367], [5.138, 2.873, 10.51], [2.818, 0.9, 9.915], [4.439, 0.126, 7.775], [1.021, 3.915, 12.523], [9.932, 1.533, 7.431], [8.984, 5.712, 11.709], [8.153, 2.264, 10.838], [4.531, 6.56, 12.081], [4.771, 2.489, 8.953], [9.634, 9.821, 14.503], [5.018, 4.471, 10.659], [3.667, 1.329, 8.577], [3.162, 6.282, 9.77], [2.744, 3.464, 5.503], [8.448, 7.494, 6.729], [7.393, 8.9, 11.51], [2.211, 0.572, 12.551], [3.612, 7.319, 6.459], [4.33, 5.247, 14.487], [7.721, 10.218, 5.991], [0.664, 5.128, 5.81], [2.115, 6.365, 8.508], [6.062, 6.389, 8.198], [8.624, 2.176, 12.362], [2.249, 4.91, 6.051], [8.604, 1.15, 8.284], [9.87, 1.815, 5.827], [1.955, 5.039, 13.287], [9.877, 8.615, 10.468], [8.861, 6.251, 10.157], [9.361, 3.34, 5.489], [0.924, 1.578, 5.362], [7.606, 2.42, 8.099], [9.434, 7.773, 8.007], [8.337, 8.736, 5.689], [9.857, 7.318, 9.467], [4.711, 6.505, 7.338], [4.168, 2.206, 11.631], [7.852, 10.403, 7.603], [6.538, 2.177, 10.85], [9.651, 4.77, 6.233], [9.295, 4.494, 7.806], [0.748, 6.552, 9.295], [6.132, 10.405, 5.645], [3.072, 6.178, 5.403], [7.639, 5.058, 12.19], [4.128, 8.732, 5.873], [7.008, 7.414, 7.423], [8.808, 6.131, 5.899], [6.715, 4.896, 8.187], [2.352, 7.602, 7.469], [9.44, 9.702, 12.911], [8.712, 0.802, 5.247], [2.584, 7.428, 14.553], [2.51, 1.845, 7.558], [8.804, 1.066, 9.9], [9.212, 7.145, 12.523], [10.283, 4.758, 11.948], [8.49, 1.497, 23.478], [10.508, 10.1, 19.196], [7.133, -0.122, 19.612], [9.971, 5.152, 19.95], [6.18, 3.431, 13.807], [8.46, 3.248, 21.523], [8.951, 0.669, 15.135], [3.174, 2.471, 14.508], [0.805, 8.483, 23.551], [4.327, 8.472, 19.924], [6.986, 8.374, 19.397], [0.768, 1.734, 16.014], [4.614, 4.985, 22.008], [8.493, 8.49, 23.487], [8.457, 10.236, 21.531], [3.412, 9.364, 17.503], [5.734, 3.239, 21.711], [3.244, 1.49, 23.49], [8.463, 6.747, 21.522], [6.09, 1.513, 20.123], [0.49, 6.742, 21.722], [1.072, 3.015, 19.584], [2.334, 5.069, 15.96], [2.16, 4.685, 18.922], [3.245, 8.48, 23.478], [7.204, 6.738, 23.104], [2.271, 1.443, 19.355], [9.87, 4.994, 22.009], [4.865, 4.433, 19.812], [0.388, 10.06, 17.36], [7.198, 3.243, 23.104], [3.211, 6.719, 21.53], [8.707, 6.585, 19.276], [3.319, 10.232, 19.348], [9.87, 8.488, 22.021], [3.204, 10.242, 21.533], [3.205, 3.23, 21.524], [3.243, 4.976, 23.484], [9.87, 1.491, 22.016], [0.803, 1.491, 23.546], [0.8, 4.991, 23.542], [7.201, 10.24, 23.112], [5.44, 8.111, 18.092], [7.28, 5.272, 19.022], [0.482, 3.241, 21.725], [1.955, 10.237, 23.121], [6.054, 8.486, 23.535], [0.483, 10.238, 21.738], [4.813, 3.284, 15.232], [4.069, 4.463, 18.097], [6.049, 4.99, 23.533], [1.3, 7.2, 17.69], [8.49, 4.998, 23.474], [7.547, 1.934, 14.006], [4.693, 0.429, 16.485], [8.552, 0.333, 18.346], [7.906, 2.98, 17.955], [1.953, 6.733, 23.114], [7.638, 4.745, 16.841], [3.21, 10.374, 15.117], [4.613, 1.49, 22.014], [1.752, 9.087, 19.637], [6.051, 1.496, 23.537], [10.177, 1.527, 19.971], [9.651, 8.428, 19.878], [4.621, 8.484, 22.011], [9.348, 1.87, 16.914], [5.729, 10.24, 21.727], [6.954, 7.003, 17.205], [1.954, 3.237, 23.112], [5.736, 6.735, 21.713], [8.482, 3.192, 15.595], [5.974, 1.531, 15.492], [2.528, 7.082, 19.391], [7.296, 5.932, 15.001], [4.07, 2.314, 17.122], [8.924, 8.562, 15.295], [0.742, 5.23, 17.254], [9.281, 5.887, 17.366], [6.003, 5.58, 13.178], [6.907, 3.374, 19.747], [6.374, 8.062, 13.731], [5.424, 10.318, 18.395], [7.206, 7.777, 15.436], [1.743, 2.994, 11.368], [1.732, 8.782, 16.337], [4.165, 6.506, 18.09], [0.137, 3.236, 17.87], [3.214, 9.148, 13.364], [0.767, 9.846, 14.658], [1.663, 1.406, 14.478], [4.764, 9.458, 12.155], [5.826, 8.998, 16.193], [5.627, 4.407, 16.782]]}, "run_times": ["melt and quench of 2 cells with the learned potential PET-MAD, 64 runs (166 atoms): 2,047 to 6,101 s each on 4 vCPUs (AMD EPYC, Intel Xeon).", "r²SCAN relaxation, 128 runs (166 atoms): 127 to 1,337 s each on 16 vCPUs (AMD EPYC, Intel Xeon).", "HSE06 single point, 4 runs (166 atoms): 655 to 1,292 s each on 16 vCPUs (AMD EPYC, Intel Xeon)."]}